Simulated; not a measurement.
{"formula": "Ca2InO3F", "space_group": "P4/nmm", "property": "band gap", "method": {"name": "HSE06, without phonons or spin–orbit coupling, but for the values that name the coupling", "program": "dft", "known_error": "In our tests on 31 oxides and halides of Zn, Cd, Ga, In, Ge, Sn or Sb, HSE06's gap was nearly always narrower than the measured one, by 0.55 eV on average."}, "values": {"band_gap_eV": 3.64, "gap_type": "indirect", "valence_top_at": "A", "conduction_bottom_at": "Γ", "least_direct_gap_eV": 4.67, "least_direct_gap_at": "Γ", "band_gap_with_spin_orbit_eV": 3.64}, "structure": {"origin_choice": 2, "cell": {"a": 4.066, "c": 12.291}, "sites": [["Ca", "2c", 0.25, 0.25, 0.1004], ["Ca", "2c", 0.25, 0.25, 0.3775], ["In", "2c", 0.25, 0.25, 0.7568], ["O", "2c", 0.25, 0.25, 0.9268], ["O", "4f", 0.75, 0.25, 0.2712], ["F", "2c", 0.25, 0.25, 0.5573]], "relaxed_in": "r²SCAN", "starting_structure": "a calculated one from the Open Quantum Materials Database"}, "ground_state": {"method": "r²SCAN", "program": "dft", "energy_above_hull_meV_per_atom": 210, "band_gap_eV": 2.82, "magnetic_order": "none"}, "notes_on_the_results": {"notes": ["Spin–orbit coupling doesn't change the gap in r²SCAN on this structure, and so is taken not to change HSE06's."]}, "run_times": {"this_property": ["HSE06 single point with band energies (14 atoms, 50 k-points, bands at 2 k-points): 23 s on 16 vCPUs (Intel Xeon).", "r²SCAN+SOC single point with band energies (14 atoms, 50 k-points, with a search for the band edges over many further k-points): 8 s on 16 vCPUs (AMD EPYC).", "Together these used 8.3 vCPU-minutes.", "Of these, the runs added for a study of the band edges with spin–orbit coupling (methods run: r²SCAN+SOC) used 2.1 vCPU-minutes.", "A calculation may also rest on runs that weren't added for it."]}}